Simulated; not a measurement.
{"formula": "C8H11Cl2CuN2", "space_group": "P-1", "property": "electric field gradients and quadrupole couplings", "method": {"name": "r²SCAN+rVV10", "program": "dft", "known_error": "In our tests on 74 crystals, 83 quadrupole couplings of various elements lay typically 10% from the measured ones, and within 25% four times in five, though small ones can be far off."}, "notes": ["The gradients are for atoms at rest. Vzz is the tensor's principal value of largest size. A coupling is the size of eQVzz/h, for the isotope's tabulated quadrupole moment Q (Stone, IAEA, INDC(NDS)-0833, 2021). A site's number counts its element's sites in the structure's order.", "Our tests had no ²H, and no ¹⁴N in a molecule. Where water or a CH₃, NH₃ or NH₄ group turns, a measured coupling is an average, and can be far smaller.", "The remaining notes are on the crystal's structure and ground state.", "r²SCAN binds monovalent Cu in halides too weakly against divalent Cu and the metal, by 0.3 to 0.5 eV for each Cu atom in our tests against measurement. So it makes the real CuCl, CuBr and CuI unstable, and halides with less Cu too stable.", "r²SCAN+rVV10 puts Cu's and Ag's filled d levels too high, so such a compound's gap is typically 0.6 to 1.1 eV too narrow, and can close."], "values": {"sites": {"N1": {"Vzz_1e21_V_per_m2": -4.9, "asymmetry": 0.21, "isotope": "14N", "quadrupole_coupling_size_MHz": 2.42, "highest_NQR_line_MHz": 1.94}, "N2": {"Vzz_1e21_V_per_m2": -7.44, "asymmetry": 0.41, "isotope": "14N", "quadrupole_coupling_size_MHz": 3.68, "highest_NQR_line_MHz": 3.14}, "H1": {"Vzz_1e21_V_per_m2": 2.78, "asymmetry": 0.09, "isotope": "2H", "quadrupole_coupling_size_MHz": 0.192, "highest_NQR_line_MHz": 0.148}, "H2": {"Vzz_1e21_V_per_m2": 2.57, "asymmetry": 0.06, "isotope": "2H", "quadrupole_coupling_size_MHz": 0.177, "highest_NQR_line_MHz": 0.136}, "H3": {"Vzz_1e21_V_per_m2": 2.86, "asymmetry": 0.07, "isotope": "2H", "quadrupole_coupling_size_MHz": 0.198, "highest_NQR_line_MHz": 0.152}, "H4": {"Vzz_1e21_V_per_m2": 2.83, "asymmetry": 0.1, "isotope": "2H", "quadrupole_coupling_size_MHz": 0.195, "highest_NQR_line_MHz": 0.152}, "H5": {"Vzz_1e21_V_per_m2": 2.68, "asymmetry": 0.1, "isotope": "2H", "quadrupole_coupling_size_MHz": 0.186, "highest_NQR_line_MHz": 0.144}, "H6": {"Vzz_1e21_V_per_m2": 2.85, "asymmetry": 0.04, "isotope": "2H", "quadrupole_coupling_size_MHz": 0.197, "highest_NQR_line_MHz": 0.15}, "H7": {"Vzz_1e21_V_per_m2": 3.34, "asymmetry": 0.19, "isotope": "2H", "quadrupole_coupling_size_MHz": 0.231, "highest_NQR_line_MHz": 0.184}, "H8": {"Vzz_1e21_V_per_m2": 3.22, "asymmetry": 0.2, "isotope": "2H", "quadrupole_coupling_size_MHz": 0.222, "highest_NQR_line_MHz": 0.178}, "H9": {"Vzz_1e21_V_per_m2": 2.8, "asymmetry": 0.08, "isotope": "2H", "quadrupole_coupling_size_MHz": 0.193, "highest_NQR_line_MHz": 0.149}, "H10": {"Vzz_1e21_V_per_m2": 2.79, "asymmetry": 0.07, "isotope": "2H", "quadrupole_coupling_size_MHz": 0.193, "highest_NQR_line_MHz": 0.148}, "H11": {"Vzz_1e21_V_per_m2": 2.8, "asymmetry": 0.08, "isotope": "2H", "quadrupole_coupling_size_MHz": 0.194, "highest_NQR_line_MHz": 0.149}, "Cu": {"Vzz_1e21_V_per_m2": 3.39, "asymmetry": 0.34, "Vzz_axis": "at 69° to its shortest bond (to C)", "isotope": "63Cu", "quadrupole_coupling_size_MHz": 18.1, "highest_NQR_line_MHz": 9.2}, "C1": {"Vzz_1e21_V_per_m2": 2.12, "asymmetry": 0.74}, "C2": {"Vzz_1e21_V_per_m2": -2.72, "asymmetry": 0.66}, "C3": {"Vzz_1e21_V_per_m2": 4.12, "asymmetry": 0.39}, "C4": {"Vzz_1e21_V_per_m2": -3.36, "asymmetry": 0.45}, "C5": {"Vzz_1e21_V_per_m2": 4.0, "asymmetry": 0.08}, "C6": {"Vzz_1e21_V_per_m2": 2.21, "asymmetry": 0.13}, "C7": {"Vzz_1e21_V_per_m2": 2.32, "asymmetry": 0.19}, "C8": {"Vzz_1e21_V_per_m2": 2.06, "asymmetry": 0.6}, "Cl1": {"Vzz_1e21_V_per_m2": 6.63, "asymmetry": 0.75, "isotope": "35Cl", "quadrupole_coupling_size_MHz": 13.1, "highest_NQR_line_MHz": 7.14}, "Cl2": {"Vzz_1e21_V_per_m2": 8.47, "asymmetry": 0.22, "isotope": "35Cl", "quadrupole_coupling_size_MHz": 16.7, "highest_NQR_line_MHz": 8.44}}}, "structure": {"cell": {"a": 6.634, "b": 8.425, "c": 9.322, "alpha": 78.57, "beta": 75, "gamma": 72.96}, "sites": [["N", "2i", 0.021, 0.205, 0.2477], ["N", "2i", 0.237, 0.0376, 0.0629], ["H", "2i", 0.0153, 0.8216, 0.2044], ["H", "2i", 0.0054, 0.4592, 0.1892], ["H", "2i", 0.1156, 0.5531, 0.3792], ["H", "2i", 0.1743, 0.6496, 0.5908], ["H", "2i", 0.2049, 0.3324, 0.0674], ["H", "2i", 0.2702, 0.1381, 0.5674], ["H", "2i", 0.2869, 0.1327, 0.9907], ["H", "2i", 0.2705, 0.9267, 0.0226], ["H", "2i", 0.3397, 0.4174, 0.4662], ["H", "2i", 0.3697, 0.8644, 0.4564], ["H", "2i", 0.4063, 0.2106, 0.2907], ["Cu", "2i", 0.4762, 0.4915, 0.1888], ["C", "2i", 0.0289, 0.065, 0.7443], ["C", "2i", 0.0798, 0.0605, 0.1852], ["C", "2i", 0.1305, 0.3416, 0.185], ["C", "2i", 0.1394, 0.7704, 0.628], ["C", "2i", 0.1887, 0.0402, 0.6182], ["C", "2i", 0.2465, 0.8894, 0.557], ["C", "2i", 0.2561, 0.4465, 0.3744], ["C", "2i", 0.2899, 0.3314, 0.2777], ["Cl", "2i", 0.2771, 0.6668, 0.9858], ["Cl", "2i", 0.3755, 0.3188, 0.7681]], "relaxed_in": "r²SCAN+rVV10", "starting_structure": "a measured one from the Crystallography Open Database"}, "ground_state": {"method": "r²SCAN+rVV10", "program": "dft", "energy_above_hull_meV_per_atom": 203, "magnetic_order": "none"}, "notes_on_the_results": {"notes": ["By Löwdin's projections, Cu's d orbitals hold 9.66 electrons, and dxy + dx²−y² − (dxz + dyz)/2 − dz² is +0.10, with z along the axis of Vzz. These counts move charge from anions to cations, so they compare only between sites with like neighbours, and to about 0.03 electron. A positive imbalance makes Vzz more positive, but uneven p orbitals, which aren't counted, often outweigh it.", "The remaining notes are on the crystal's structure and ground state.", "Its volume ends 5% smaller than in the measured structure from which it began. The calculation leaves out thermal and zero-point expansion."]}, "run_times": {"this_property": ["r²SCAN+rVV10 single point with electric field gradients (48 atoms, 96 k-points): 19 s on 16 vCPUs (AMD EPYC).", "r²SCAN+rVV10 single point (48 atoms, 96 k-points): 32 s on 16 vCPUs (AMD EPYC).", "Together these used 14 vCPU-minutes."]}}